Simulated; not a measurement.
{"formula": "NaInS2", "space_group": "R-3m", "property": "surface energy and band edges", "of": {"face": "(1 0 -1 1)", "termination": "half a plane of Na, with S at 0.78 Å beneath it as cut"}, "method": {"name": "r²SCAN on a slab, with HSE06 for the band edges that are marked so", "program": "dft", "known_error": "In our tests on ten faces, ionisation energies were on average 0.4 eV off in HSE06 and 0.8 in r²SCAN, and up to 1.1 and 1.7 too low (MgO), and seven faces' affinities 0.3 and 0.4 eV off on average, and up to 0.9 and 1.2; the surface energy is untested."}, "notes": ["The band edges are the crystal's own, and leave out the face's states in the gap.", "The cut leaves half of one plane on each side, and a face that ends in a whole plane can have very different values.", "The cut breaks 11.7 Na–S (2.88 Å) and 7.8 In–S (2.65 Å) bonds per nm², for the two new faces together.", "The slab is bare and stoichiometric. A learned potential (PET-OMat) chose its cut and starting positions, from which r²SCAN relaxed it, with its middle held. A reconstruction may have been missed.", "The remaining notes are on the crystal's structure and ground state.", "The gap in r²SCAN is typically 20 to 30% too narrow, by our tests."], "caution": "The crystal's structure or ground state is in some doubt; see the notes after the results.", "structure": {"cell": {"a": 3.822, "c": 19.915}, "sites": [["Na", "3a", 0, 0, 0], ["In", "3b", 0, 0, 0.5], ["S", "6c", 0, 0, 0.24]], "relaxed_in": "r²SCAN", "starting_structure": "a measured one from the Crystallography Open Database", "slab": {"atoms": 56, "thickness_A": 22.9, "surface_cell": {"a": 7.0, "b": 7.64, "gamma": 74.1}}}, "values": {"surface_energy_J_per_m2": 0.51, "ionisation_energy_eV": 5.4, "electron_affinity_eV": 3.09, "ionisation_energy_hse06_eV": 5.74, "electron_affinity_hse06_eV": 2.93, "gap_at_face_eV": 2.09, "filled_surface_states_above_valence_top_eV": 0.22, "tensile_surface_stress_averaged_over_directions_N_per_m": 0.7, "outer_atoms_move_out_from_slab_middle_A": {"Na": -0.15}}, "ground_state": {"method": "r²SCAN", "program": "dft", "energy_above_hull_meV_per_atom": 0, "magnetic_order": "none"}, "notes_on_the_results": {"notes": ["The remaining notes are on the crystal's structure and ground state.", "Learned potentials relaxed some other structures of this formula and put them higher, and DFT didn't calculate them, so one may still be lower."]}, "run_times": {"this_property": ["The learned potential PET-OMat, first guess at the structure, which DFT may not use (4 atoms): 7 s on 4 vCPUs (AMD EPYC).", "The learned potential PET-OMat, screening and relaxations of candidate slabs, 3 runs (at most 128 atoms): from 28 s (1 face) to 2.0 min (13 faces) on 16 vCPUs (AMD EPYC), summing to 3.1 min.", "r²SCAN relaxation in a fixed cell, 6 runs (cell with vacuum): from 10 s (24 atoms, 15 k-points, 4 steps) to 32 s (56 atoms, 9 k-points, 4 steps) on 16 vCPUs (AMD EPYC), summing to 1.9 min.", "r²SCAN single point, 7 runs: from 7 s (4 atoms, 162 k-points) to 26 s (24 atoms, 18 k-points, cell with vacuum) on 4 vCPUs (AMD EPYC), summing to 1.7 min.", "r²SCAN single point, 5 runs (cell with vacuum): from 11 s (32 atoms, 18 k-points) to 17 s (56 atoms, 9 k-points) on 16 vCPUs (AMD EPYC), summing to 65 s.", "r²SCAN single point with band energies, 3 runs (cell with vacuum): from 21 s (28 atoms, 18 k-points, bands at 26 k-points) to 50 s (56 atoms, 9 k-points, bands at 20 k-points) on 16 vCPUs (AMD EPYC), summing to 95 s.", "r²SCAN single point with band energies (4 atoms, 108 k-points, bands at 1 k-point): 4 s on 4 vCPUs (AMD EPYC).", "HSE06 single point with band energies (4 atoms, 108 k-points, bands at 2 k-points): 7 s on 16 vCPUs (AMD EPYC).", "HSE06 single point, 3 runs (cell with vacuum): from 29 s (20 atoms, 8 k-points) to 46 s (40 atoms, 4 k-points) on 16 vCPUs (AMD EPYC), summing to 1.8 min.", "Together these used 2.7 vCPU-hours.", "These runs were for 3 cuts of its faces together."]}}